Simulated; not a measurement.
{"formula": "Ru3Sn2S2", "space_group": "R-3m", "property": "altermagnetism and spin splitting", "method": {"name": "r²SCAN", "program": "dft", "known_error": "Its classing of a given order agreed with a second analysis for all 137 antiferromagnets in our tests, so it is as sure as the calculated order and structure."}, "notes": ["The values leave out spin–orbit coupling.", "The remaining notes are on the crystal's structure and ground state.", "The magnetic orders were compared without spin–orbit coupling, which is strong on Ru, and can change which is lowest.", "r²SCAN can give a metal moments that are too large, or that the real one lacks, and can choose the wrong order."], "caution": "The crystal's structure or ground state is in some doubt; see the notes after the results.", "structure": {"cell": {"a": 5.633, "c": 13.455}, "sites": [["Ru", "9d", 0.5, 0, 0.5], ["Sn", "3a", 0, 0, 0], ["Sn", "3b", 0, 0, 0.5], ["S", "6c", 0, 0, 0.2886]], "relaxed_in": "r²SCAN", "starting_structure": "a calculated one from the Alexandria database"}, "values": {"is_altermagnet": false, "largest_spin_moment_within_a_sphere_μB": 0.43}, "ground_state": {"method": "r²SCAN", "program": "dft", "energy_above_hull_meV_per_atom": 78, "magnetic_order": "antiferromagnetic", "kind_of_order_is_decided_in_this_method": false}, "notes_on_the_results": {"notes": ["In the calculated order, spins are parallel out to 2.82 Å, and opposed in all of the Ru–Ru pairs at 4.77 Å and in none at 4.88 Å. The real crystal's pattern can be another.", "It isn't an altermagnet, since a translation takes one spin's atoms to the other's, which makes the two spins' bands the same at every k-point. None of the orders that were searched is one.", "The remaining notes are on the crystal's structure and ground state.", "The magnetic order is undecided, since the lowest states are too close to rank with confidence."]}}